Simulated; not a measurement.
{"formula": "CeAuAl3", "space_group": "I4mm", "property": "relaxed structure and formation energy", "method": {"name": "r²SCAN", "program": "dft", "known_error": "On alloys and other crystals with few anions or none in our tests, it missed measured formation enthalpies by 0.05 eV per atom and volumes by 1.5% on average."}, "notes": ["A learned potential took the relaxation's first steps, and DFT finished it. No distortion of lower symmetry was looked for, except any that an order of spins or orbitals brings, so the crystal may be unstable against one.", "The hull is built from a list of measured and predicted phases of these elements, in the same method. Most of those were relaxed by a learned potential and then loosely by DFT, which in a few left the potential's cell as it was.", "In our tests the cohesive energies of 22 transition metals missed by 0.4 eV per atom on average, and a compound carries its elements' errors in proportion.", "The states at the Fermi level are averaged over about 0.1 eV.", "A label such as Al1 counts that element's sites, in the structure's order.", "The formation energy is relative to fcc Ce, fcc Au and fcc Al.", "Our list of phases has no other structure of this formula, so none was compared.", "r²SCAN leaves the 4f electron of trivalent Ce at the Fermi level, which can make an insulator a metal. A partly filled 4f shell has several states in r²SCAN, and a calculation can end in one that is up to 0.1 eV per atom above the lowest.", "r²SCAN can give a metal moments that are too large, or that the real one lacks, and can choose the wrong order.", "The moment on Ce is the spin alone, without the orbital moment, which opposes the spin and is usually larger."], "caution": "Some of these results are doubtful; see the notes after them.", "values": {"formation_energy_eV_per_atom": -0.679, "energy_above_hull_meV_per_atom": 0, "cohesive_energy_eV_per_atom": 4.31, "band_gap_eV": 0.0, "states_at_fermi_level_per_eV_per_atom": 0.28, "unenhanced_sommerfeld_coefficient_mJ_per_K2_per_mol_of_atoms": 0.66, "density_g_per_cm3": 6.82, "volume_Å3_per_atom": 20.37, "magnetic_order": "antiferromagnetic", "kind_of_order_is_decided_in_this_method": false, "net_moment_μB_per_formula_unit": 0.0, "formation_energy_with_spin_orbit_eV_per_atom": -0.679, "band_gap_with_spin_orbit_eV": 0.0, "states_at_fermi_level_with_spin_orbit_per_eV_per_atom": 0.77, "dimensions_of_bonding": 3, "is_polar": true, "nearest_neighbours_Å": {"Au–Al": 2.49, "Ce–Al": 3.2}, "neighbours": {"Ce": "12 Al (4 at 3.20, 4 at 3.38 and 4 at 3.59 Å) and 4 Au at 3.41 Å", "Au": "5 Al (1 at 2.49 and 4 at 2.55 Å) and 4 Ce at 3.41 Å", "Al1": "1 Au at 2.49 Å, 4 Al at 2.70 Å and 4 Ce at 3.20 Å", "Al2": "2 Au at 2.55 Å, 6 Al (2 at 2.70 and 4 at 3.05 Å) and 4 Ce (2 at 3.38 and 2 at 3.59 Å) [distorted cuboctahedron]"}, "lowest_mixture_of_other_formulas": [{"formula": "Ce2Au3Al5", "space_group": "Ibam", "share_of_atoms": 0.533, "formation_energy_eV_per_atom": -0.737, "structure_is_from": "OQMD"}, {"formula": "CeAl3", "space_group": "P6_3/mmc", "share_of_atoms": 0.32, "formation_energy_eV_per_atom": -0.45, "structure_is_from": "the Materials Project"}, {"formula": "CeAu3Al7", "space_group": "R-3c", "share_of_atoms": 0.147, "formation_energy_eV_per_atom": -0.552, "structure_is_from": "the Materials Project"}], "energy_above_that_mixture_meV_per_atom": -61}, "measured": ["The measured magnetic order is antiferromagnetic, helical, k = (0, 0, 0.52), at 0.3 K, by neutron diffraction, on a powder (Adroja et al., arXiv:1501.00286, 2015).", "The measured ordered moment of its Ce atoms is 1.05 μB, at 0.3 K, by neutron diffraction, on a powder (Adroja et al., arXiv:1501.00286, 2015). In Ce the orbital moment opposes the spin and is often the larger, so the measured moment can't be compared with a calculated spin, and any nearness of the two is chance.", "The measured Néel temperature is 1.32 K, by heat capacity, on a polycrystal (Paschen et al., The European Physical Journal B, 1998).", "The measured direction of the moments is in the basal plane, by neutron diffraction (quoted by Anand et al., arXiv:1802.00388, 2018).", "The measured effective moment of the f ion is 2.5 μB, fitted above 50 K, by a Curie–Weiss fit to susceptibility, on a polycrystal (Adroja et al., arXiv:1501.00286, 2015).", "The measured Sommerfeld coefficient is 227 mJ/K² per mole of formula units, in the antiferromagnetic state, below 1 K, by heat capacity, on a polycrystal (Paschen et al., The European Physical Journal B, 1998).", "A real order can be non-collinear, or repeat over a longer distance than any of the few arrangements that are calculated.", "An ordered moment that is measured by neutrons includes the orbital part, and in an antiferromagnet is lowered by zero-point fluctuations of the spins, while a calculated one is the spin within a sphere.", "Measured: Sommerfeld coefficient 45.4 mJ/(K² mol of atoms) (in the antiferromagnetic state, below 1 K, by heat capacity, on a polycrystal)."], "structure": {"cell": {"a": 4.314, "c": 10.947}, "sites": [["Ce", "2a", 0, 0, 0], ["Au", "2a", 0, 0, 0.3615], ["Al", "2a", 0, 0, 0.5886], ["Al", "4b", 0, 0.5, 0.2373]], "relaxed_in": "r²SCAN", "before_relaxation": {"source": "a calculated one from the Materials Project", "space_group": "I4mm", "cell": {"a": 4.318, "c": 10.908}, "sites": [["Ce", "2a", 0, 0, 0], ["Au", "2a", 0, 0, 0.3619], ["Al", "2a", 0, 0, 0.5898], ["Al", "4b", 0, 0.5, 0.2383]]}}, "notes_on_the_results": {"notes": ["The values with spin–orbit coupling rest on a further run, with no atom moved and the spins started along c. All the others leave it out. The coupling's change in the states at the Fermi level is so large that it may come from a sharp peak in the density of states, and is then unreliable.", "The relaxed crystal is itself among the listed phases, one from the Materials Project, and the Materials Project or the COD lists a sample in its space group.", "The magnetic order is undecided, since the lowest states are too close to rank with confidence.", "Its electrons could fill whole bands, but these overlap the next by at least 0.70 eV."]}, "run_times": {"relaxation_and_ground_state": ["r²SCAN single point, 6 runs: from 11 s (5 atoms, 128 k-points, spin-polarised) to 2.4 min (10 atoms, 256 k-points, spin-polarised, light settings) on 4 vCPUs (AMD EPYC), summing to 5.6 min.", "r²SCAN single point, 4 runs (10 atoms, spin-polarised): from 42 s (288 k-points, light settings) to 2.7 min (448 k-points) on 16 vCPUs, summing to 5.9 min.", "r²SCAN relaxation (5 atoms, 400 k-points, spin-polarised, 5 steps): 73 s on 4 vCPUs (AMD EPYC).", "r²SCAN relaxation, 3 runs (spin-polarised, 4 steps): from 43 s (5 atoms, 864 k-points) to 5.2 min (10 atoms, 448 k-points) on 16 vCPUs (AMD EPYC), summing to 9.8 min.", "r²SCAN single point with band energies (10 atoms, 448 k-points, bands at 179 k-points, spin-polarised): 1.9 min on 16 vCPUs (AMD EPYC).", "r²SCAN single point with density of states (10 atoms, 90 k-points, 720-point k-mesh for the density of states, spin-polarised): 40 s on 16 vCPUs (AMD EPYC).", "r²SCAN+SOC single point with density of states (10 atoms, 90 k-points, 720-point k-mesh for the density of states): 2.6 min on 16 vCPUs (AMD EPYC).", "Together these used 6.0 vCPU-hours."]}}